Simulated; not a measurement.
{"formula": "Y10Sn3Sb3", "space_group": "P-62m", "property": "Bader charges", "method": {"name": "r²SCAN, with Bader's analysis of the density", "program": "our DFT code", "known_error": "In our tests on over 100 crystals, our DFT code's and VASP's mean charges of an element differed by 0.01 e in the median, and by about 0.3 e at most, in perchlorates, where our DFT code's match a calculation with all the electrons."}, "notes": ["Sites are numbered by element in the order of the structure's list, and are given only where an element's atoms differ by 0.05 e or more.", "A Bader charge is not an oxidation state: in a salt it's usually smaller, and in an alloy it also counts how the atoms share the space.", "Our own script averages the atoms' charges, and gives any maximum of the density on a bond between two like atoms of a non-metal or metalloid to those atoms.", "Electrons between the atoms, as in an electride, count as an atom's unless the density has a maximum there.", "The values leave out spin–orbit coupling."], "caution": "The crystal's structure or ground state is in some doubt; see the notes after the results.", "structure": {"cell": {"a": 8.96, "c": 6.474}, "sites": [["Y", "3f", 0.2431, 0, 0], ["Y", "3g", 0.7559, 0, 0.5], ["Y", "4h", "1/3", "2/3", 0.2505], ["Sn", "3f", 0.6088, 0, 0], ["Sb", "3g", 0.3898, 0, 0.5]], "relaxed_in": "r²SCAN", "starting_structure": "a calculated one from the Alexandria database"}, "values": {"mean_charges_e": {"Y": 1.32, "Sn": -2.28, "Sb": -2.12}, "charges_of_unlike_sites_e": {"Y1": 1.3, "Y2": 1.25, "Y3": 1.39}, "mean_basin_volumes_Å3": {"Y": 20.3, "Sn": 41.5, "Sb": 40.8}}, "ground_state": {"method": "r²SCAN", "program": "our DFT code", "energy_above_hull_meV_per_atom": 0, "magnetic_order": "none", "kind_of_order_is_decided_in_this_method": false}, "notes_on_the_results": {"notes": ["The remaining notes are on the crystal's structure and ground state.", "The magnetic order is undecided, since the lowest states are too close to rank with confidence."]}, "run_times": {"this_property": ["Our DFT code, r²SCAN single point with Bader charges (16 atoms, 288 k-points): 24 s on 16 vCPUs (AMD EPYC)."]}}